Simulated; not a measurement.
{"material": "amorphous Al₇₉Hf₁₆Ta₅ oxide", "nominal_atomic_percent": {"Al": 30.04, "Hf": 6.08, "O": 61.98, "Ta": 1.9}, "how_its_cells_were_made": "The learned potential PET-MAD-S 1.6 cooled 6 melts of about 100 atoms (starting temperature 3200 to 3600 K) at 70 to 78 K/ps, with its pressure corrected to DFT's, to 45% of their starting temperature, and then to 300 K in a few ps. VASP, in r²SCAN+rVV10 without spin, then relaxed each glass's atoms and volume at 0 K. Springs kept the hot anions from pairing. So fast a quench leaves more disorder than a real glass has, and the composition may really crystallise or unmix.", "cell": "Number 4 of 6. One cell's values scatter about the glass's.", "atoms_in_the_cell": {"Al": 30, "Hf": 6, "O": 62, "Ta": 2}, "structure": {"method": "A learned potential's quench, last relaxed in r²SCAN+rVV10 by our DFT code.", "cubic_cell_side_angstrom": 10.237, "positions_angstrom": {"Al": [[8.78, 3.5, 6.65], [3.23, 8.81, 7.58], [5.31, 4.83, 10.06], [3.29, 0.36, 10.17], [0.98, 4.45, 0.29], [4.52, 1.43, 7.11], [0.18, 3.56, 3.12], [7.86, 2.14, 1.18], [0.68, 1.8, 0.1], [8.76, 8.26, 8.92], [6.66, 6.59, 2.09], [3.47, 5.85, 8.36], [6.66, 2.52, 8.56], [6.21, 7.51, 9.76], [9.23, 8.55, 6.3], [2.14, 6.35, 2.62], [7.08, 8.31, 4.42], [7.73, 3.4, 3.74], [7.37, 6.35, 6.85], [4.62, 4.33, 2.86], [6.07, 0.04, 9.81], [9.24, 0.91, 7.79], [5.69, 3.74, 5.75], [8.18, 4.89, 0.02], [2.36, 1.44, 2.85], [1.83, 9.06, 4.81], [8.94, 9.67, 0.93], [5.97, 9.35, 7.23], [2.89, 3.12, 8.42], [1.41, 0.94, 7.01]], "Hf": [[0.38, 5.63, 7.63], [9.54, 0.37, 4.15], [1.57, 7.72, 0.17], [4.48, 8.68, 2.57], [1.94, 4.13, 5.4], [4.5, 6.56, 5.23]], "O": [[6.8, 4.17, 9.35], [1.41, 3.16, 9.39], [6.22, 0.78, 7.95], [8.13, 9.59, 5.19], [4.95, 6.36, 9.28], [8.22, 3.8, 1.4], [8.38, 2.4, 8.01], [0.8, 6.04, 5.68], [5.41, 8.87, 8.86], [3.68, 1.49, 8.88], [10.06, 0.96, 6.19], [1.3, 0.17, 3.75], [1.85, 5.76, 0.98], [6.11, 8.07, 6.01], [7.52, 3.14, 5.53], [5.7, 7.2, 3.65], [5.54, 5.07, 1.55], [6.01, 5.48, 6.22], [6.01, 4.03, 3.9], [7.56, 9.24, 10.14], [7.5, 6.42, 0.5], [1.88, 6.58, 8.85], [0.58, 0.92, 8.64], [5.12, 1.83, 5.3], [7.38, 7.27, 8.36], [3.8, 4.26, 9.42], [9.27, 1.17, 0.55], [6.01, 9.75, 3.62], [4.75, 10.22, 0.85], [0.15, 8.47, 4.94], [8.39, 7.1, 5.57], [9.93, 7.56, 7.7], [1.11, 5.08, 3.55], [3.63, 7.15, 7.03], [6.92, 1.93, 2.71], [1.91, 9.53, 6.57], [2.02, 0.98, 1.04], [8.6, 5.13, 7.27], [8.99, 4.73, 3.78], [1.64, 2.71, 3.93], [3.69, 0.29, 3.22], [5.68, 7.83, 1.23], [0.61, 3.19, 1.45], [9.84, 5.15, 9.66], [4.34, 9.93, 6.76], [8.8, 9.76, 2.59], [0.28, 3.63, 6.51], [6.67, 1.7, 10.2], [3.94, 4.47, 5.39], [3.62, 5.72, 3.31], [9.97, 8.54, 0.03], [0.57, 7.3, 2.69], [8.54, 9.57, 7.71], [2.38, 4.68, 7.43], [3.22, 8.07, 4.37], [2.67, 9.12, 9.3], [5.33, 3.05, 7.42], [4.01, 2.64, 2.66], [2.69, 2.17, 6.76], [8.07, 7.18, 3.15], [2.81, 7.96, 1.7], [9.23, 2.28, 3.56]], "Ta": [[5.3, 1.32, 3.53], [9.78, 6.52, 4.06]]}}, "density": {"method": "The volume that VASP's r²SCAN+rVV10 gave after the learned potential's quench.", "known_error": "It was 4% from the measured density (root mean square) in 45 oxide glasses and dense films.", "g_per_cm3": 5.01}, "thermal_conductivity": {"method": "Calculated by the harmonic theory of Allen and Feldman, in r²SCAN+rVV10 without spin, by our plane-wave PAW DFT code. That relaxed the cell's atoms again at its volume, to 0.003 eV/Å, and found its force constants by perturbation theory, at 500 eV and Γ. They were interpolated to 4×4×4 wavevectors, with the long-ranged forces of the Born charges. A mode's diffusivity sums its couplings to the others by the heat flux, and we gave that sum's delta function a Gaussian's standard deviation of 1.5 meV, which is four spacings of the lower half of the modes. The modes have Bose–Einstein statistics, and the structure is frozen at every temperature. Anharmonicity, the long free paths of sound waves, any electrons' heat and a film's interfaces are left out.", "known_error": "It usually reads low, and it failed its check on films. For about 55 bulk oxide glasses at room temperature, it gave a median 0.8 of the measured value, and 0.65 to 1.1 for eight in ten. About a quarter of those were measured as diffusivities, which we multiplied by our own heat capacities. For 19 oxide and nitride films the median was 0.8 too, but that range was 0.5 to 1.6, and it predicted the changes between one laboratory's films no better than assuming none. In–Zn and In–Ga–Zn oxides read 0.45 to 0.75, and no oxide of Hf or Zr could be checked. Other temperatures are nearly unchecked, and the cold values can be much lower still, as Si₃N₄'s was at 100 K.", "at_300_k_w_per_m_k": 1.22, "along_x_y_and_z_at_300_k_w_per_m_k": [1.24, 1.24, 1.17], "by_temperature_w_per_m_k": {"100 K": 0.456, "150 K": 0.723, "200 K": 0.936, "250 K": 1.1, "300 K": 1.22, "400 K": 1.37, "500 K": 1.46, "600 K": 1.51}}, "dielectric_response": {"method": "Perturbation theory in r²SCAN+rVV10 by our DFT code, on a shifted 2×2×2 mesh, with the ions' part from the harmonic modes at Γ. One soft mode can dominate that part in a cell.", "known_error": "These weren't themselves checked against measurements. In 356 oxide cells both constants were a median 2% above those of a method in VASP, whose static constant erred by about 25% against measured oxides. That one was 1.6 to 1.8 times too high for five of nine films with much La or Zr, and only 0.4 to 0.6 of the four highest measured constants, those of Nb₂O₅, SrTa₂O₆, LaLuO₃ and a bismuth borate.", "electronic_dielectric_constant": 3.31, "static_dielectric_constant": 11.3, "mean_born_charges_e": {"Al": 2.91, "Hf": 4.65, "O": -2.02, "Ta": 5.14}}, "run_times": ["r²SCAN+rVV10 relaxation, perturbation theory with a field and Allen–Feldman sums in our DFT code (100 atoms): 456 s on 16 vCPUs (AMD EPYC)."]}